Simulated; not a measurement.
{"formula": "RbCrCl3", "space_group": "P-1", "property": "magnetic ordering temperature, exchange couplings and magnons", "method": {"name": "r²SCAN+U+rVV10 (U = 1 eV on Cr) fit to collinear orders' energies, with a classical Monte Carlo", "program": "The DFT code and UppASD 6.0.2", "known_error": "On oxides and fluorides with a U it was mostly too low, and came within a quarter of the measured ordering temperature for 7 of 9 in our first test but only 1 of 11 in a second, where it gave 0.1 to 2 times the measured one, and it was far too high for a ferromagnetic iodide."}, "notes": ["The couplings are from the energies of collinear orders, with the relaxed crystal held. 14 runs were made, in cells of up to 40 atoms. The k-meshes have 12 to 24 points.", "The Curie–Weiss temperature is much rougher than an ordering temperature, and can have the wrong sign where couplings compete.", "A coupling's neighbours are the number of such pairs that an atom of its first site has, on average.", "With the same couplings, quantum spins S would have mean-field and Curie–Weiss temperatures (S + 1)/S times as large as these classical ones.", "With a U the couplings and magnons may still be too strong. Classical spins order too low, which can hide that in the temperature.", "An element's sites are numbered as they come in the structure.", "The remaining notes are on the crystal's structure and ground state.", "In our tests on five chlorides and bromides, the gap in r²SCAN with a U was up to 1.5 eV too narrow.", "r²SCAN+U+rVV10 can choose the wrong magnetic order, or give one to a crystal that really has none.", "With a U, an order of the d orbitals can distort a crystal far more than it really does."], "caution": "Some of these results are doubtful; see the notes after them.", "structure": {"cell": {"a": 6.209, "b": 6.907, "c": 6.92, "alpha": 61.02, "beta": 89.94, "gamma": 87.79}, "sites": [["Rb", "2i", 0.246, 0.6665, 0.6636], ["Cr", "1a", 0, 0, 0], ["Cr", "1d", 0.5, 0, 0], ["Cl", "2i", 0.1975, 0.165, 0.6652], ["Cl", "2i", 0.2419, 0.1585, 0.1563], ["Cl", "2i", 0.3103, 0.6648, 0.1636]], "relaxed_in": "r²SCAN+U+rVV10 (U = 1 eV on Cr)", "starting_structure": "a calculated one from the Materials Project"}, "values": {"neel_temperature_K": null, "mean_field_temperature_K": 163, "curie_weiss_temperature_K": -171, "model_keeps_the_order": true, "magnon_bandwidth_meV": 21, "fastest_magnon_speed_km_per_s": 9.7, "mean_spins_with_what_they_induce_μB": {"Cr1": 4.0, "Cr2": 4.0}, "chief_couplings": [{"pair": "Cr1–Cr2", "distance_Å": 3.1, "neighbours": 2, "spins": "opposed", "J_meV": -21.6}, {"pair": "Cr1–Cr1", "distance_Å": 6.21, "neighbours": 2, "spins": "parallel", "J_meV": -0.45}, {"pair": "Cr2–Cr2", "distance_Å": 6.21, "neighbours": 2, "spins": "parallel", "J_meV": -0.6}]}, "ground_state": {"method": "r²SCAN+U+rVV10", "program": "dft", "energy_above_hull_meV_per_atom": 0, "magnetic_order": "antiferromagnetic"}, "notes_on_the_results": {"notes": ["They are fitted to E = −Σ J e·e over pairs of unit vectors, so a positive J favours parallel spins. There are 7 couplings, out to 6.9 Å, which take in those of longer bonds. Of the couplings, 4 are too small to tell from none, and taken as none. The fit misses the energies by 0.15 meV per spin, where those energies span 43 meV per spin.", "All of one atom's couplings add up to: Cr1 +42.2, Cr2 +42.0 meV. In such a sum each counts as positive where it favours this order. In the model, parallel spins lie 43 meV per spin above this order, with the structure held.", "In the model this order is stable against every small turn, so no spiral, canting or other order lies lower.", "In a classical Monte Carlo (UppASD) it orders at 4.8 K, against 163 K in mean field. Its couplings of over a twentieth of the strongest join the spins only into chains. The Monte Carlo's figure then rests on what little holds the order together, and on the shape of the sample that was simulated, so it isn't given as a value. Whether and where the real crystal orders would also depend on quantum fluctuations and on the anisotropy, which is left out.", "The magnons are from linear spin-wave theory without anisotropy. The long waves' speed in the slowest direction couldn't be settled.", "The remaining notes are on the crystal's structure and ground state.", "The crystal's relaxation began in space group C2/m with 10 atoms in the primitive cell, and didn't keep that symmetry."]}, "run_times": {"this_property": ["r²SCAN+U+rVV10 single point, 14 runs (spin-polarised): from 8 s (20 atoms, 24 k-points) to 25 s (40 atoms, 12 k-points) on 16 vCPUs (AMD EPYC), summing to 4.1 min.", "UppASD, classical Heisenberg Monte Carlo temperature scan with the model's ground state and spin waves (4 spins and 8 couplings per cell, supercells of some thousands of spins): 21 s on 16 vCPUs (Intel Xeon).", "Together these used 71 vCPU-minutes."]}}